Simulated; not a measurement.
{"formula": "KSnO(PO4)", "space_group": "Pna2_1", "property": "doping limits", "method": {"name": "r²SCAN supercells of the charged native defects, at one k-point, corrected for their size, and set against HSE06's band edges", "program": "VASP 6.6.1, with our DFT code for the band edges and the permittivity, and pydefect 0.10.1 for the correction", "known_error": "Where two crystals' limits differed by 0.75 eV or more, the one with the lower value had reached the higher measured carrier density in 26 of 26 p-type pairs, mostly against three oxides, and 36 of 47 n-type ones, and in wide gaps the limits can be too hopeful by 0.7 eV or more."}, "notes": ["The limits are from vacancies of K, Sn, P and O; the vacancy of a whole PO₄ ion; interstitial K, Sn, P and O; the antisites O on K, O on P, O on Sn, K on O, P on O, P on Sn, Sn on O, Sn on K, K on Sn and Sn on P. Of the sites of O, only three were calculated. Net charges are in brackets, with any spin. With its electrons paired, each is taken at its usual charges, or, if it has none, at growing charges of both signs, up to one that is too great for it, and beyond 4 only as far as its ions' full charges lead. Unpaired electrons are tried where one of those states has a level for them. A listed state needn't be the defect's stable one anywhere in the gap, and at a high charge may include carriers that the host traps beside it. No molecular ion was calculated as an interstitial. The supercell has 128 atoms, and its images lie 12.6 Å apart. There, at one mean-value k-point, away from Γ, VASP relaxed 211 defect structures with PBEsol, and then, with r²SCAN, each defect's best at each charge that it held. A relaxation stops, often at its first step in the second functional, once it is predicted to gain under 4 meV more in the first or 8 meV in the second, and that gain is counted. One that runs out of steps may have up to 50 meV left. The size correction (after Kumagai and Oba) uses a static permittivity of 6.8 to 8.5 by axis.", "A limit is the Fermi level at which the first of these native defects costs nothing, and says nothing of whether a dopant dissolves or is shallow.", "The remaining notes are on the crystal's structure and ground state.", "The gap in r²SCAN is typically 20 to 30% too narrow, by our tests."], "caution": "Some of these results are doubtful; see the notes after them.", "values": {"host_band_gap_eV": 5.18, "p_type_limit_above_valence_band_eV": null, "n_type_limit_below_conduction_band_eV": 0.43, "growth_for_these_limits": "the best for each doping", "are_only_lower_bounds": true}, "structure": {"cell": {"a": 13.192, "b": 6.553, "c": 10.789}, "sites": [["K", "4a", 0.1099, 0.1955, 0], ["K", "4a", 0.1271, 0.7757, 0.2575], ["Sn", "4a", 0.1271, 0.4978, 0.5536], ["Sn", "4a", 0.2482, 0.7548, 0.8029], ["P", "4a", 0.0009, 0.6575, 0.8035], ["P", "4a", 0.1762, 0.0012, 0.5508], ["O", "4a", 0.0133, 0.4884, 0.4151], ["O", "4a", 0.0135, 0.5212, 0.6868], ["O", "4a", 0.0923, 0.206, 0.2823], ["O", "4a", 0.0924, 0.7971, 0.8254], ["O", "4a", 0.1059, 0.8164, 0.529], ["O", "4a", 0.1073, 0.1859, 0.5739], ["O", "4a", 0.2282, 0.4847, 0.4168], ["O", "4a", 0.2357, 0.5352, 0.6781], ["O", "4a", 0.245, 0.0276, 0.4364], ["O", "4a", 0.2495, 0.9685, 0.6598]], "relaxed_in": "r²SCAN", "starting_structure": "a calculated one from the Materials Project"}, "ground_state": {"method": "r²SCAN", "program": "our DFT code", "energy_above_hull_meV_per_atom": 0, "magnetic_order": "none"}, "notes_on_the_results": {"notes": ["Aligned by the mean electrostatic potential, HSE06's valence-band top lies 0.84 eV below r²SCAN's, and its conduction-band bottom 0.28 eV above r²SCAN's, whose gap is 4.07 eV with the supercell's settings. These values leave out spin–orbit coupling, which hardly changes the ground state's gap. The chemical potentials are bounded by the crystal's competing phases, calculated in our DFT code with r²SCAN at 0 K, and by O₂ at 1000 K and 1 bar, with free energies from CODATA and the NIST-JANAF tables. Any lower form of its own formula is ignored.", "p-type limit: not settled, since a calculation gave no energy for P on Sn (+), which might pin first. The structures that did settle put it at 1.40 eV or more, counted from the valence-band top into the gap. With the Fermi level at that value, interstitial K (+) costs nothing. This is with chemical potentials, counted from the elements at 0 K, of −3.32 eV for K, −3.41 eV for Sn, −5.98 eV for P and −1.10 eV for O, in equilibrium with O₂ gas at 1000 K and 1 bar, solid SnO₂ from the Materials Project and solid KSn₂(PO₄)₃ from the Materials Project.", "In that growth, with the Fermi level at the valence-band top, the formation energies, in the order in which the donors would pin it, are −1.40 eV for interstitial K (+), −1.93 eV for the O vacancy (2+), −2.17 eV for K on O (3+), −1.30 eV for interstitial Sn (2+), −1.63 eV for interstitial Sn (3+, spin 1/2), −1.62 eV for the PO₄ vacancy (3+), −1.01 eV for Sn on K (2+, spin 1/2), −1.98 eV for Sn on O (4+), −1.56 eV for interstitial Sn (4+), −1.07 eV for Sn on K (3+), −0.30 eV for Sn on K (+), −0.18 eV for K on O (2+, spin 1/2), −0.10 eV for Sn on O (3+, spin 1/2), 0.07 eV for interstitial P (5+), 1.73 eV for interstitial P (4+, spin 1/2), 1.08 eV for the PO₄ vacancy (2+, spin 1/2), 0.54 eV for the O vacancy (+, spin 1/2), 1.40 eV for Sn on O (2+), 4.52 eV for P on O (5+), 3.68 eV for P on O (4+, spin 1/2), 4.15 eV for P on O (3+), 1.51 eV for K on O (+), 2.76 eV for O on K (+), 6.50 eV for P on O (2+, spin 1/2), 3.45 eV for interstitial Sn (+, spin 1/2), 7.04 eV for O on Sn (2+), 5.04 eV for Sn on O (+, spin 1/2), 7.30 eV for O on Sn (+, spin 1/2), 7.62 eV for P on O (+) and 7.79 eV for O on P (+). Where a defect costs more at a greater charge, by these energies it never takes that charge with the Fermi level in the gap. For a lower form of P on O (5+) and a lower form of Sn on O (4+) there is only a rough estimate from PBEsol, by which each would pin the Fermi level later. Interstitial K (+) has 8 O at 2.64 to 2.98 Å and 1 K at 3.05 Å, and one K atom has moved 1.4 Å away from it.", "n-type limit: 0.43 eV, counted from the conduction-band bottom into the gap. With the Fermi level there, the K vacancy (−) costs nothing. This is in the growth that favours n-type doping most, with chemical potentials, counted from the elements at 0 K, of −1.91 eV for K, 0.00 eV for Sn, −2.28 eV for P and −2.80 eV for O, in equilibrium with elemental Sn, solid SnO₂ from the Materials Project and solid K₄P₂O₇ (structure by analogy). The limit depends on how stable solid K₄P₂O₇ really is, for which only a predicted structure was used.", "In that growth, with the Fermi level at the conduction-band bottom, the formation energies, in the order in which the acceptors would pin it, are −0.43 eV for the K vacancy (−), 1.46 eV for K on Sn (3−), 1.48 eV for O on K (3−), 0.58 eV for Sn on P (−), 1.34 eV for interstitial O (2−), 3.15 eV for the Sn vacancy (4−), 4.79 eV for Sn on O (4−), 3.75 eV for Sn on O (3−, spin 1/2), 6.43 eV for the P vacancy (5−), 3.88 eV for the Sn vacancy (3−, spin 1/2), 2.86 eV for Sn on O (2−), 3.05 eV for O on K (2−, spin 1/2), 6.16 eV for the P vacancy (4−, spin 1/2), 3.14 eV for K on Sn (2−, spin 1/2), 1.64 eV for K on O (−), 6.80 eV for O on Sn (4−), 7.28 eV for O on Sn (3−, spin 1/2), 2.53 eV for Sn on O (−, spin 1/2), 9.00 eV for O on P (3−), 3.13 eV for P on O (−), 3.27 eV for interstitial O (−, spin 1/2), 7.47 eV for O on Sn (2−), 4.14 eV for O on K (−), 10.06 eV for O on P (2−, spin 1/2), 9.68 eV for O on Sn (−, spin 1/2) and 12.31 eV for O on P (−). Where a defect costs more at a greater charge, by these energies it never takes that charge with the Fermi level in the gap. For O on Sn (6−) there is only a rough estimate from PBEsol, by which it would pin the Fermi level later. Around the K vacancy (−), its 8 nearest O (at first 2.63 to 2.98 Å away) move about 0.05 Å outwards.", "HSE06 often falls short in a gap this wide. DD-RSH-CAM, a hybrid whose exact exchange follows the crystal's screening in r²SCAN, puts the band edges 7.8 eV apart, by our DFT code and without spin–orbit coupling. In oxides that is often 0.5 eV or more too wide. With its edges in place of HSE06's, the same defects would give an n-type limit of 1.26 eV. That can't be trusted across so large a difference, but the limits from HSE06 are probably too hopeful.", "O on K (3+), O on K (2+), O on P (3+), O on P (2+), O on Sn (4+), O on Sn (3+), P on O (7+), P on O (6+), Sn on O (6+) and Sn on O (5+) are left out, since each doesn't hold that charge here, and takes electrons from the valence band or from distant atoms. O on P (5−), O on P (4−), K on O (3−), K on O (2−), P on O (3−), P on O (2−), Sn on P (3−) and Sn on P (2−) are left out, since each doesn't hold that charge here, and gives electrons to the conduction band or to distant atoms. Whether a defect holds a charge was tested only in PBEsol or r²SCAN, so a state that is left out might be held with the Fermi level between r²SCAN's band edge and HSE06's. One of the runs for each of O on P (+), O on K (−), O on K (3−), O on P (−) and O on Sn (2−) gave no usable energy, so a cheaper form may have been missed. A hole or an electron in a wide orbital that is made of a band's own states is taken to move with that band's edge from r²SCAN to HSE06. The formation energies above include that change, which is 0.28 eV for interstitial Sn (+, spin 1/2)."]}, "run_times": {"this_property": ["Our DFT code, r²SCAN single point (64 atoms, 12 k-points): 13 s on 16 vCPUs (Intel Xeon).", "Our DFT code, HSE06 single point (64 atoms, 8 k-points): 2.7 min on 32 vCPUs (Intel Xeon).", "Our DFT code, r²SCAN single point with band energies (64 atoms, 45 k-points, bands at 4 k-points): 51 s on 16 vCPUs (Intel Xeon).", "Our DFT code, r²SCAN DFPT Γ-point phonons, permittivity and Born charges with their ground state (64 atoms, 12 k-points, further k-points of its own for the field's response): 6.8 min on 16 vCPUs (AMD EPYC).", "pydefect, finite-size charge corrections, 259 runs: 2 to 5 s each on 4 vCPUs, summing to 11 min.", "Our DFT code, r²SCAN DFPT permittivity and Born charges with their ground state (64 atoms, 12 k-points, further k-points of its own for the field's response): 3.2 min on 16 vCPUs (Intel Xeon).", "Our DFT code, RPA@r²SCAN dielectric matrix at one q-point with its ground state (64 atoms, 2 k-points, 3,890 empty bands, 100 eV screening cutoff): 14 min on 16 vCPUs (Intel Xeon).", "Our DFT code, DD-RSH-CAM single point (64 atoms, 8 k-points): 7.3 min on 32 vCPUs (Intel Xeon).", "Its runs, timed or not, include those on the perfect crystal, and any on an element, but not those behind its hull of competing phases."]}}